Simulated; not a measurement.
{"formula": "CsK2AgO", "space_group": "P4/mmm", "property": "relaxed structure and formation energy", "method": {"name": "r²SCAN+rVV10", "program": "dft"}, "notes": ["A learned potential took the relaxation's first steps, and DFT finished it. No distortion of lower symmetry was looked for, except any that an order of spins or orbitals brings, so the crystal may be unstable against one.", "The hull is built from a list of measured and predicted phases of these elements, in the same method. Most of those were relaxed by a learned potential and then loosely by DFT, which in a few left the potential's cell as it was.", "In our tests the cohesive energies of 22 transition metals missed by 0.4 eV per atom on average, and a compound carries its elements' errors in proportion.", "The formation energy is relative to bcc Cs, bcc K, fcc Ag and O₂ molecules.", "Our list of phases has no other structure of this formula, so none was compared.", "r²SCAN+rVV10 puts Cu's and Ag's filled d levels too high, so such a compound's gap is typically 0.6 to 1.1 eV too narrow, and can close."], "caution": "Some of these results are doubtful; see the notes after them.", "structure": {"cell": {"a": 5.28, "c": 5.791}, "sites": [["Cs", "1a", 0, 0, 0], ["K", "2e", 0, 0.5, 0.5], ["Ag", "1c", 0.5, 0.5, 0], ["O", "1b", 0, 0, 0.5]], "relaxed_in": "r²SCAN+rVV10", "before_relaxation": {"source": "a calculated one from the Alexandria database", "space_group": "P4/mmm", "cell": {"a": 5.412, "c": 5.977}, "sites": [["Cs", "1a", 0, 0, 0], ["K", "2e", 0, 0.5, 0.5], ["Ag", "1c", 0.5, 0.5, 0], ["O", "1b", 0, 0, 0.5]]}}, "values": {"formation_energy_eV_per_atom": -0.613, "energy_above_hull_meV_per_atom": 120, "cohesive_energy_eV_per_atom": 2.34, "band_gap_eV": 0.11, "gap_is_direct": false, "least_direct_gap_eV": 0.34, "density_g_per_cm3": 3.45, "volume_Å3_per_atom": 32.29, "magnetic_order": "none", "dimensions_of_bonding": 3, "is_polar": false, "nearest_neighbours_Å": {"K–O": 2.64, "Cs–O": 2.9, "Cs–Ag": 3.73}, "neighbours": {"Cs": "2 O at 2.90 Å (180° apart) and 4 Ag at 3.73 Å", "K": "2 O at 2.64 Å (180° apart), 4 K at 3.73 Å, 4 Cs at 3.92 Å and 4 Ag at 3.92 Å", "Ag": "4 Cs at 3.73 Å and 8 K at 3.92 Å [cuboctahedron]", "O": "4 K at 2.64 Å and 2 Cs at 2.90 Å [OK₄Cs₂ octahedron]"}, "lowest_mixture_of_other_formulas": [{"formula": "K2O", "space_group": "Fm-3m", "share_of_atoms": 0.436, "formation_energy_eV_per_atom": -1.214, "structure_is_from": "the Materials Project"}, {"formula": "Cs11O3", "space_group": "P2_1/c", "share_of_atoms": 0.255, "formation_energy_eV_per_atom": -0.8, "structure_is_from": "the Materials Project"}, {"formula": "Ag", "share_of_atoms": 0.2}, {"formula": "K", "share_of_atoms": 0.109}], "energy_above_that_mixture_meV_per_atom": 120}, "notes_on_the_results": {"notes": ["With a gap as narrow as this crystal's, r²SCAN+rVV10 can put the wrong valley lowest, as it does in Ge.", "No moments survive from a start with parallel spins.", "The band gap is indirect, from Γ to Z. The least direct gap lies at X."], "on_the_method": {"known_error": "On compounds with a large volume per atom in our tests, it missed measured formation enthalpies by 0.06 eV per atom and volumes by 1.7% on average. Its competing phases and elements may have used any of our builds. Put on one zero, their energies agreed within 0.13 meV per atom in nine of ten, but about one magnetic run in fifty ended in another state."}}, "run_times": {"relaxation_and_ground_state": ["The learned potential PET-MAD, first guess at the structure, which DFT may not use (5 atoms): 13 s on 4 vCPUs (AMD EPYC).", "r²SCAN+rVV10 single point, 5 runs (5 atoms): from 7 s (5×5×5 k-mesh, light settings) to 13 s (256 k-points) on 4 vCPUs (Intel Xeon), summing to 50 s.", "r²SCAN+rVV10 relaxation (5 atoms, 108 k-points, 5 steps): 12 s on 4 vCPUs (Intel Xeon).", "r²SCAN+rVV10 single point with band energies, 3 runs (5 atoms, 150 k-points): from 6 s (bands at 6 k-points) to 12 s (bands at 23 k-points) on 4 vCPUs (Intel Xeon), summing to 29 s.", "Together these used 6.9 vCPU-minutes."]}}